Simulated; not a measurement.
{"formula": "C17H18N2S2", "space_group": "P-1", "property": "relaxed structure and formation energy", "method": {"name": "r²SCAN+rVV10", "program": "dft", "known_error": "On molecular and organic crystals with hydrogen in our tests, none with a Hubbard U, it put 14 formation energies 0.1 eV per atom below their measured enthalpies, and made volumes 5% too small, on average. Its competing phases and elements may have used any of our builds. Put on one zero, their energies agreed within 0.13 meV per atom in nine of ten, but about one magnetic run in fifty ended in another state."}, "notes": ["The hull is built from a list of measured and predicted phases of these elements, in the same method. Most of those were relaxed by a learned potential and then loosely by DFT, which in a few left the potential's cell as it was.", "The formation energy leaves out zero-point energy, which matters with so much hydrogen.", "The cohesive energy is relative to free atoms, and not to free molecules.", "An organic compound can lie far above the hull and still keep, since its bonds change only over high barriers.", "The groups are judged by their atoms' distances, and leave out bonds to metals.", "A label such as C1 counts that element's sites, in the structure's order.", "The formation energy is relative to graphite, H₂ molecules, N₂ molecules and orthorhombic S₈.", "Our list of phases has no other structure of this formula, so none was compared.", "In a crystal of molecules, the gap in r²SCAN+rVV10 was typically 35 to 45% narrower than by G₀W₀ in our tests."], "structure": {"cell": {"a": 8.078, "b": 9.689, "c": 10.031, "alpha": 85.46, "beta": 78.06, "gamma": 83.04}, "sites": [["C", "2i", 0.0195, 0.1726, 0.2383], ["C", "2i", 0.0304, 0.1481, 0.3748], ["C", "2i", 0.0577, 0.2026, 0.0128], ["C", "2i", 0.1018, 0.79, 0.5299], ["C", "2i", 0.1166, 0.7407, 0.8026], ["C", "2i", 0.1398, 0.1984, 0.8683], ["C", "2i", 0.1503, 0.3241, 0.7896], ["C", "2i", 0.2069, 0.0737, 0.8075], ["C", "2i", 0.229, 0.3243, 0.6528], ["C", "2i", 0.2492, 0.4606, 0.1451], ["C", "2i", 0.2418, 0.7087, 0.5688], ["C", "2i", 0.2509, 0.6827, 0.7053], ["C", "2i", 0.2806, 0.5081, 0.277], ["C", "2i", 0.2852, 0.0744, 0.6702], ["C", "2i", 0.2994, 0.0646, 0.1058], ["C", "2i", 0.2975, 0.1996, 0.5929], ["C", "2i", 0.3082, 0.9202, 0.1766], ["H", "2i", 0.1367, 0.0863, 0.4077], ["H", "2i", 0.094, 0.804, 0.4231], ["H", "2i", 0.1, 0.4209, 0.8375], ["H", "2i", 0.1363, 0.4054, 0.1624], ["H", "2i", 0.1672, 0.5703, 0.3292], ["H", "2i", 0.198, 0.9756, 0.867], ["H", "2i", 0.2316, 0.5481, 0.0717], ["H", "2i", 0.2275, 0.8564, 0.138], ["H", "2i", 0.2368, 0.4225, 0.5932], ["H", "2i", 0.2675, 0.9236, 0.2869], ["H", "2i", 0.3082, 0.4188, 0.3457], ["H", "2i", 0.3355, 0.9763, 0.6245], ["H", "2i", 0.3433, 0.6642, 0.4906], ["H", "2i", 0.3511, 0.0577, -0.0028], ["H", "2i", 0.356, 0.6173, 0.7373], ["H", "2i", 0.3591, 0.2003, 0.4859], ["H", "2i", 0.3875, 0.5711, 0.2575], ["H", "2i", 0.4385, 0.8698, 0.1555], ["N", "2i", 0.0889, 0.7241, 0.943], ["N", "2i", 0.1283, 0.1338, 0.1181], ["S", "2i", 0.4281, 0.35, 0.0527], ["S", "2i", 0.4392, 0.1701, 0.1712]], "relaxed_in": "r²SCAN+rVV10", "before_relaxation": {"source": "a measured one from the Crystallography Open Database", "space_group": "P-1", "cell": {"a": 8.254, "b": 9.845, "c": 10.167, "alpha": 85.67, "beta": 76.94, "gamma": 82.44}, "sites": [["C", "2i", 0.0146, 0.1801, 0.2363], ["C", "2i", 0.0206, 0.1572, 0.3725], ["C", "2i", 0.0577, 0.2044, 0.0125], ["C", "2i", 0.1131, 0.7822, 0.5345], ["C", "2i", 0.1191, 0.7375, 0.8046], ["C", "2i", 0.1424, 0.1968, 0.8683], ["C", "2i", 0.1582, 0.3189, 0.7892], ["C", "2i", 0.2047, 0.072, 0.8086], ["C", "2i", 0.2364, 0.3155, 0.6536], ["C", "2i", 0.2476, 0.4592, 0.1423], ["C", "2i", 0.2502, 0.7033, 0.5742], ["C", "2i", 0.2552, 0.68, 0.709], ["C", "2i", 0.2696, 0.5034, 0.2759], ["C", "2i", 0.2827, 0.0696, 0.6726], ["C", "2i", 0.2955, 0.0703, 0.1047], ["C", "2i", 0.2996, 0.1912, 0.5949], ["C", "2i", 0.2999, 0.9272, 0.1742], ["H", "2i", 0.1103, 0.1039, 0.3992], ["H", "2i", 0.1124, 0.794, 0.443], ["H", "2i", 0.116, 0.4025, 0.8278], ["H", "2i", 0.1486, 0.4117, 0.1583], ["H", "2i", 0.1716, 0.5617, 0.3173], ["H", "2i", 0.1938, 0.9902, 0.8601], ["H", "2i", 0.2289, 0.5402, 0.0847], ["H", "2i", 0.2339, 0.873, 0.1374], ["H", "2i", 0.2466, 0.397, 0.6015], ["H", "2i", 0.2551, 0.9345, 0.2695], ["H", "2i", 0.2856, 0.4239, 0.3344], ["H", "2i", 0.3239, 0.9862, 0.6334], ["H", "2i", 0.3393, 0.6662, 0.5084], ["H", "2i", 0.3446, 0.0601, 0.0083], ["H", "2i", 0.346, 0.6279, 0.7352], ["H", "2i", 0.3529, 0.1894, 0.504], ["H", "2i", 0.3656, 0.5527, 0.2607], ["H", "2i", 0.4135, 0.8844, 0.1594], ["N", "2i", 0.0889, 0.724, 0.9454], ["N", "2i", 0.1264, 0.1405, 0.117], ["S", "2i", 0.4263, 0.3474, 0.0538], ["S", "2i", 0.4292, 0.171, 0.1725]]}}, "values": {"formation_energy_eV_per_atom": -0.04, "energy_above_hull_meV_per_atom": 151, "cohesive_energy_eV_per_atom": 4.88, "band_gap_eV": 3.44, "gap_is_direct": false, "least_direct_gap_eV": 3.48, "density_g_per_cm3": 1.37, "volume_Å3_per_atom": 9.76, "magnetic_order": "none", "covalent_groups_of_non_metals_per_formula_unit": {"C17H18N2S2": 1}, "dimensions_of_bonding": 0, "is_polar": false, "nearest_neighbours_Å": {"C–H": 1.08, "C–N": 1.32, "C–C": 1.39, "C–S": 1.82}, "neighbours": {"C1 and C5": "1 N at 1.38 to 1.39 Å and 2 C at 1.39 to 1.41 Å", "C2, C4, C7, C8, C9, C11, C12, C14 and C16": "1 H at 1.08 to 1.09 Å and 2 C at 1.39 to 1.40 Å (C–C–C 117 to 122°)", "C3": "2 N at 1.32 and 1.39 Å and 1 C at 1.47 Å", "C6": "3 C (2 at 1.40 and 1 at 1.47 Å)", "C10": "2 H at 1.09 Å (108° apart), 1 C at 1.51 Å and 1 S at 1.82 Å (C–C–S 114°)", "C13 and C17": "3 H at 1.09 Å and 1 C at 1.51 to 1.52 Å", "C15": "1 H at 1.09 Å, 1 N at 1.45 Å, 1 C at 1.52 Å (N–C–C 114°) and 1 S at 1.86 Å", "H1, H2, H3, H4, H5, H6, H7, H8, H9, H10, H11, H12, H13, H14, H15, H16, H17 and H18": "1 C at 1.08 to 1.09 Å", "N1": "2 C at 1.32 and 1.38 Å (106° apart)", "N2": "3 C (2 at 1.39 and 1 at 1.45 Å)", "S1 and S2": "1 C at 1.82 to 1.86 Å and 1 S at 2.03 Å (C–S–S 103 to 105°)"}, "lowest_mixture_of_other_formulas": [{"formula": "C", "share_of_atoms": 0.372}, {"formula": "CH4", "space_group": "I-43m", "share_of_atoms": 0.321, "formation_energy_eV_per_atom": -0.258, "structure_is_from": "the Materials Project"}, {"formula": "(NH4)2S", "space_group": "Fm-3m", "share_of_atoms": 0.211, "formation_energy_eV_per_atom": -0.377, "structure_is_from": "OQMD"}, {"formula": "(NH4)2S5", "space_group": "P2_1/c", "share_of_atoms": 0.096, "formation_energy_eV_per_atom": -0.3, "structure_is_from": "the Materials Project"}], "energy_above_that_mixture_meV_per_atom": 151}, "measured": ["Measured at 108 K: a = 8.254 Å, b = 9.845 Å, c = 10.167 Å, α = 85.67°, β = 76.94° and γ = 82.44° (Qi et al., The Journal of organic chemistry, 2020; COD 4038504). The relaxed volume is 4.5% smaller. In the measured cell, the relaxed fractional coordinates put every atom but H within 0.13 Å of its measured place, and every H within 0.29 Å. A measured place of H is often rough, above all where it was found with X-rays, which hardly see H and put it too near the atom that it is bonded to."], "notes_on_the_results": {"notes": ["DFT reaches this structure both by itself and after a learned potential has taken the relaxation's first steps. No distortion of lower symmetry was looked for, except any that an order of spins or orbitals brings, so the crystal may be unstable against one.", "The strongest bonds, judged by their lengths, form separate C₁₇H₁₈N₂S₂ groups, and the shortest contact between those is H–H at 2.13 Å. Between atoms other than H it is S–S at 3.28 Å.", "No moments survive from a start with parallel spins.", "The band gap is indirect, from a point near k = (0.11, 0.11, 0.15) to the zone-boundary point k = (0, 0, 0.5). At their nearest, the two edges' k-points lie 0.27 Å⁻¹ apart. The least direct gap lies at a point near k = (0.14, 0.11, 0.31). Here k is in the reciprocal axes of the conventional cell."]}, "run_times": {"relaxation_and_ground_state": ["The learned potential PET-MAD, first guess at the structure, which DFT may not use (78 atoms): 40 s on 4 vCPUs (Intel Xeon).", "r²SCAN+rVV10 single point, 2 runs (78 atoms, 12 k-points, spin-polarised): 10 to 12 s each on 16 vCPUs (AMD EPYC).", "r²SCAN+rVV10 relaxation, 4 runs (78 atoms): from 17 s (12 k-points, 2 steps) to 51 s (60 k-points, 2 steps) on 16 vCPUs, summing to 2.0 min.", "r²SCAN+rVV10 single point with band energies, 3 runs (78 atoms, 12 k-points): from 11 s (bands at 30 k-points) to 30 s (bands at 45 k-points) on 16 vCPUs, summing to 68 s.", "Together these used 59 vCPU-minutes."]}}